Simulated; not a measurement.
{"material": "Al0.75Sc0.25N with La on 8.33% of the cation sites, as a (0001) film at +2% biaxial strain", "wanted": "its permittivity, stiffness and piezoelectric constants", "series": ["Wurtzites with 4 La on cation sites, in a cell of 48 formula units, as a film at +2% strain: the host changes", "Al0.75Sc0.25N with 4 X on cation sites, in a cell of 48 formula units, as a film at +2% strain: the element X changes", "Al0.75Sc0.25N with 4 La on cation sites, in a cell of 48 formula units, as a film: the strain changes", "Al0.75Sc0.25N with n La on cation sites, in a cell of 48 formula units, as a film at +2% strain: the number n changes"], "method": "Plane-wave PAW DFT in our DFT code, at 0 K, in a neutral periodic cell of 48 formula units, Al32Sc12La4N48, with a smooth cutoff centred at 570 eV (510 in HSE06). Structures were searched with the learned potential PET-MAD, and relaxed on the forces of r²SCAN+rVV10. The cations are in one fixed quasi-random arrangement. The film is a bulk cell with no surfaces, whose plane is held at this strain from the same composition's stress-free wurtzite phase (positive is tensile). Its height is free. Values in r²SCAN, PBEsol and LDA are each relaxed again in that functional, on its own lattice. Gaps are between the last filled and the first empty level on four k-points that include Γ, after a search for lower electronic states, and HSE06's are on the r²SCAN+rVV10 structures. Optical permittivities and Born charges are by perturbation theory, on k-points that our DFT code refines. The ions' harmonic response, the stiffness and the Berry phases are by finite differences on the k-point (¼, ¼, ¼).", "definitions": "Permittivities are relative and at fixed strain, stiffnesses are at fixed field, and piezoelectric constants are the proper ones. All are those of one domain, with no part from moving walls, hopping defects or a change of phase. Axis 3 is c, from a cation to the anion that it bonds along c, and the tensors are averaged about it. d33f = e33/C33 and e31f = e31 − e33·C13/C33 are a clamped film's, kt² = e33²/(e33² + ε₀·ε33·C33), and the sound speed is the longitudinal one at open circuit. Stiffnesses are the slopes of the stress in the strained state, and C13 is that of σ3. The effective polar frequency is that at which one vibration with all the Born charges' strength would give the ions' part of the permittivity. The shifts are means along axis 3, for a field or a strain along it, and linearity is tested only there. Coordinations are Hoppe's effective ones.", "known_errors": ["Mean errors of r²SCAN+rVV10 against measurements at room temperature, with marks that were set beforehand: undoped wurtzites' stiffness, 5% on 15 values (mark 10%); undoped wurtzites' piezoelectric constants, 17% on 6 values (mark 20%); undoped wurtzites' static permittivity, 8% on 5 values (mark 15%); AlScN's stiffness, 5% on 14 values (mark 10%) and 8% on 6 changes with doping (mark 50%); AlScN's piezoelectric constants e, 10% on 11 values (mark 20%) and 22% on 2 changes with doping (mark 50%); AlScN's piezoelectric constants d, 13% on 7 values (mark 30%); d33 in wurtzite alloys other than AlScN, 57% on 4 values (mark 30%), which misses; their gain in d33, 37% on 6 changes with doping (mark 50%); AlN alloys' coupling, 36% on 7 values (mark 30%) and 65% on 2 changes with doping (mark 50%), which misses; AlN alloys' sound speed, 6% on 5 values (mark 7%) and 20% on 3 changes with doping (mark 50%); AlN alloys' static permittivity, 19% on 8 values (mark 20%); wurtzites' optical permittivity, 12% on 11 values (mark 10%) and 37% on 5 changes with doping (mark 50%), which misses.", "For AlN and its alloys alone, the sizes were off by these amounts: static permittivity −35 to +15% (9 values); constants e −13 to +24% (14 values); constants d −22 to +28% (9 values); coupling −4 to +94% (7 values); stiffness −16 to +14% (19 values); optical permittivity −6 to −3% (3 values).", "Most alloys' measured values are films' or resonators', and laboratories differ by up to about half, so that error may not all be the method's. Strained films, GaN's piezoelectric constants and hosts other than AlN, GaN and ZnO weren't checked against measurements.", "Against denser k-meshes, in three alloys, the semilocal permittivities, stiffnesses and e33 moved by 0.2% at most, and the shears' e by under 2%.", "In 8 polar cells VASP, along our DFT code's patterns of shifts, differed on average by 12.6% in the ions' part of ε33, 1.2% in e33 and 0.3% in C33.", "In 12 nitride alloys, the standard deviation between two or three quasi-random arrangements was 0 to 8% in e33, 1 to 12% in d33f and 0 to 5% in ε33."], "phases": {"wurtzite": {"static_permittivity_33": {"r²SCAN+rVV10": 16.0, "r²SCAN": 16.04, "PBEsol": 17.41, "LDA": 17.18}, "static_permittivity_11": {"r²SCAN+rVV10": 11.12, "r²SCAN": 11.16, "PBEsol": 11.72, "LDA": 11.53}, "optical_permittivity_33": {"r²SCAN+rVV10": 5.46, "r²SCAN": 5.43, "PBEsol": 6.03, "LDA": 5.97}, "optical_permittivity_11": {"r²SCAN+rVV10": 5.31, "r²SCAN": 5.28, "PBEsol": 5.81, "LDA": 5.77}, "e33_C_per_m2": {"r²SCAN+rVV10": 2.76, "r²SCAN": 2.68, "PBEsol": 3.01, "LDA": 3.13}, "e31_C_per_m2": {"r²SCAN+rVV10": -0.61, "r²SCAN": -0.57, "PBEsol": -0.66, "LDA": -0.7}, "e15_C_per_m2": {"r²SCAN+rVV10": -0.31, "r²SCAN": -0.28, "PBEsol": -0.31, "LDA": -0.34}, "d33f_pm_per_V": {"r²SCAN+rVV10": 13.81, "r²SCAN": 13.38, "PBEsol": 17.12, "LDA": 17.16}, "e31f_C_per_m2": {"r²SCAN+rVV10": -2.22, "r²SCAN": -2.1, "PBEsol": -2.67, "LDA": -2.84}, "thickness_coupling_kt2_percent": {"r²SCAN+rVV10": 21.2, "r²SCAN": 20.2, "PBEsol": 25.0, "LDA": 26.1}, "C33_GPa": {"r²SCAN+rVV10": 200, "r²SCAN": 200, "PBEsol": 176, "LDA": 183}, "C11_GPa": {"r²SCAN+rVV10": 252, "r²SCAN": 251, "PBEsol": 240, "LDA": 252}, "C12_GPa": {"r²SCAN+rVV10": 124, "r²SCAN": 120, "PBEsol": 123, "LDA": 132}, "C13_GPa": {"r²SCAN+rVV10": 117, "r²SCAN": 115, "PBEsol": 117, "LDA": 125}, "C44_GPa": {"r²SCAN+rVV10": 93, "r²SCAN": 93, "PBEsol": 88, "LDA": 91}, "sound_speed_along_c_km_per_s": {"r²SCAN+rVV10": 8.23, "r²SCAN": 8.22, "PBEsol": 7.91, "LDA": 8.01}, "gap_eV": {"r²SCAN+rVV10": 2.82, "r²SCAN": 2.86, "PBEsol": 2.43, "LDA": 2.38, "HSE06": 3.65}, "lattice_constants_A": {"r²SCAN+rVV10": [3.358, 4.985], "r²SCAN": [3.362, 5.0], "PBEsol": [3.363, 4.955], "LDA": [3.337, 4.906]}, "what_explains_them_in_r²SCAN+rVV10": {"c_over_a": 1.485, "mean_u": 0.4031, "least_and_most_buckling_of_a_column_A": [0.15, 0.62], "volume_per_cation_site_A3": 24.34, "density_g_per_cm3": 3.74, "by_element": {"Al": {"coordination": 3.9, "bond_A": 1.927, "bader_charge_e": 2.48, "born_charge_11_33_e": [2.65, 2.77], "shift_against_N_pm_per_MV_per_cm": 0.37, "shift_against_N_pm_per_percent_of_strain": 1.3}, "La": {"coordination": 4.2, "bond_A": 2.348, "bader_charge_e": 1.81, "born_charge_11_33_e": [3.79, 3.82], "shift_against_N_pm_per_MV_per_cm": 0.42, "shift_against_N_pm_per_percent_of_strain": 1.27}, "Sc": {"coordination": 4.1, "bond_A": 2.113, "bader_charge_e": 1.89, "born_charge_11_33_e": [3.03, 3.4], "shift_against_N_pm_per_MV_per_cm": 0.65, "shift_against_N_pm_per_percent_of_strain": 2.34}, "N": {"coordination": 3.6, "bond_A": 1.968, "bader_charge_e": -2.28, "born_charge_11_33_e": [-2.84, -3.02]}}, "mean_stress_in_the_plane_GPa": 5.4, "effective_polar_frequency_11_33_per_cm": [533, 420], "ions'_part_of_the_permittivity_33": {"linear": 10.54, "between fields of ±1 MV/cm": 10.52}, "with_the_ions_clamped": {"e33_C_per_m2": -0.43, "C33_GPa": 341}, "ions'_part_of_e33_C_per_m2": {"linear": 3.19, "between strains of ±0.5%": 3.2}}}}, "changes": {"from": "Al0.75Sc0.25N with La on 8.33% of the cation sites, as a (0001) film at 0% biaxial strain", "the wurtzite phase's static permittivity along c": {"r²SCAN+rVV10": 1.28, "r²SCAN": 1.26, "PBEsol": 1.63, "LDA": 1.62, "methods_agree_on_the_sign": "yes"}, "the wurtzite phase's e33, in C/m²": {"r²SCAN+rVV10": 0.5, "r²SCAN": 0.48, "PBEsol": 0.57, "LDA": 0.59, "methods_agree_on_the_sign": "yes"}, "the wurtzite phase's d33 with its plane clamped, in pm/V": {"r²SCAN+rVV10": 4.15, "r²SCAN": 3.93, "PBEsol": 5.54, "LDA": 5.66, "methods_agree_on_the_sign": "yes"}, "the wurtzite phase's thickness coupling kt², in %": {"r²SCAN+rVV10": 6.8, "r²SCAN": 6.5, "PBEsol": 8.2, "LDA": 8.6, "methods_agree_on_the_sign": "yes"}, "the wurtzite phase's C33, in GPa": {"r²SCAN+rVV10": -34, "r²SCAN": -33, "PBEsol": -35, "LDA": -38, "methods_agree_on_the_sign": "yes"}}, "r²SCAN+rVV10_structure_of_the_wurtzite_phase": {"cell_A": [[10.073, 0.0, 0.0], [0.0, 11.631, 0.0], [0.0, 0.0, 9.97]], "fractional_positions": {"Al": "0.0003 0.0026 0.0019; 0.1604 0.2443 0.0183; 0.9997 0.1555 0.2551; 0.1642 0.4019 0.2529; 0.9935 0.9959 0.5010; 0.1548 0.2417 0.4960; 0.9966 0.1465 0.7503; 0.0027 0.4911 0.0266; 0.1631 0.9266 0.2553; 0.9979 0.5008 0.5034; 0.1597 0.7563 0.5200; 0.9893 0.6719 0.7493; 0.1594 0.9208 0.7476; 0.3360 0.1725 0.2659; 0.5055 0.4062 0.2713; 0.5112 0.2423 0.5037; 0.3298 0.4930 0.0268; 0.5015 0.7640 0.9992; 0.5085 0.9267 0.2561; 0.5069 0.7601 0.5032; 0.4997 0.9173 0.7473; 0.8422 0.2368 0.0155; 0.6652 0.1607 0.2568; 0.6722 0.9970 0.5062; 0.8351 0.2313 0.4972; 0.6747 0.1537 0.7474; 0.8304 0.7650 0.9936; 0.8276 0.9287 0.2522; 0.6719 0.5072 0.5002; 0.8339 0.7564 0.5138; 0.6690 0.6889 0.7449; 0.8387 0.9180 0.7505", "La": "0.1768 0.4095 0.7587; 0.0044 0.6846 0.2473; 0.8340 0.4000 0.7466; 0.6571 0.5108 0.9888", "Sc": "0.1656 0.7547 0.9705; 0.3226 0.0013 0.0084; 0.4940 0.2486 0.9903; 0.3323 0.9925 0.4795; 0.3295 0.1546 0.7311; 0.4994 0.4183 0.7161; 0.3393 0.6835 0.2338; 0.3296 0.5051 0.4676; 0.3462 0.6737 0.7401; 0.6704 0.9982 0.9880; 0.8333 0.4027 0.2497; 0.6638 0.6803 0.2537", "N": "0.9998 0.9991 0.1954; 0.1656 0.2377 0.2099; 0.9980 0.1553 0.4418; 0.1500 0.4050 0.4517; 0.9978 0.9913 0.6907; 0.1460 0.2207 0.6816; 0.0014 0.1644 0.9484; 0.1662 0.4135 0.9993; 0.0100 0.4866 0.2158; 0.1894 0.7854 0.1723; 0.9981 0.6710 0.4805; 0.1443 0.9082 0.4444; 0.0019 0.5210 0.6919; 0.1545 0.7573 0.7177; 0.9797 0.6556 0.9556; 0.1524 0.9305 0.9346; 0.3347 0.0087 0.2310; 0.5022 0.2481 0.2105; 0.3354 0.1788 0.4590; 0.5171 0.4071 0.4649; 0.3307 0.9798 0.6918; 0.5188 0.2349 0.6950; 0.3136 0.1710 0.9458; 0.4606 0.4133 0.9304; 0.3378 0.4857 0.2260; 0.5036 0.7755 0.1893; 0.3307 0.6946 0.4549; 0.5203 0.9152 0.4449; 0.3426 0.5148 0.6681; 0.5149 0.7653 0.6901; 0.3511 0.6556 0.9669; 0.4889 0.9164 0.9374; 0.6646 0.0062 0.1998; 0.8336 0.2239 0.2056; 0.6679 0.1580 0.4475; 0.8330 0.4098 0.4719; 0.6678 0.9932 0.7032; 0.8371 0.2075 0.6822; 0.6834 0.1739 0.9384; 0.8557 0.3976 0.9952; 0.6541 0.4987 0.2264; 0.8152 0.7798 0.1816; 0.6720 0.6739 0.4606; 0.8322 0.9171 0.4469; 0.6582 0.5294 0.6988; 0.8341 0.7601 0.7020; 0.6654 0.7065 0.9372; 0.8513 0.9201 0.9391"}}, "run_times": ["one phase's search with PET-MAD, and its r²SCAN+rVV10 relaxations in our DFT code, 2 runs (96 atoms): 236 to 328 s each on 4 vCPUs (AMD EPYC).", "one phase's r²SCAN+rVV10 relaxations in our DFT code as a clamped film, with starts and steps from PET-MAD (96 atoms): 89 s on 8 vCPUs (AMD EPYC).", "r²SCAN+rVV10 relaxations and responses to fields and strains, for 1 phase, in our DFT code (96 atoms): 2,786 s on 16 vCPUs (Intel Xeon).", "the phases relaxed again in r²SCAN, in our DFT code, with steps from PET-MAD (96 atoms): 104 s on 8 vCPUs (AMD EPYC).", "r²SCAN relaxations and responses to fields and strains, for 1 phase, in our DFT code (96 atoms): 715 s on 16 vCPUs (Intel Xeon).", "the phases relaxed again in PBEsol, in our DFT code, with steps from PET-MAD (96 atoms): 82 s on 8 vCPUs (AMD EPYC).", "PBEsol relaxations and responses to fields and strains, for 1 phase, in our DFT code (96 atoms): 373 s on 16 vCPUs (AMD EPYC).", "the phases relaxed again in LDA, in our DFT code, with steps from PET-MAD (96 atoms): 137 s on 8 vCPUs (AMD EPYC).", "LDA relaxations and responses to fields and strains, for 1 phase, in our DFT code (96 atoms): 1,230 s on 16 vCPUs (Intel Xeon).", "HSE06 single points in our DFT code, with a search for lower electronic states (96 atoms): 213 s on 16 vCPUs (Intel Xeon 6975P-C)."]}